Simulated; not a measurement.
{"material": "amorphous Hf₂Si₂O₅N₂", "defect": "N in place of O", "method": "These results are calculated by density functional theory, in the hybrid HSE06 unless a key names another functional. The film is modelled by 6 periodic cells, with no surface, which were chosen from 12 for a low energy, a wide gap and few dangling bonds. First the learned potential PET-MAD-S 1.6 quenched them from the melt at about 70 K/ps, with springs to keep hot anions from pairing. r²SCAN then aged each by keeping whichever of over 100 local disturbances lowered it, and r²SCAN+rVV10 relaxed it to zero stress. Plain r²SCAN then relaxed its atoms once more. Each site is a random O atom of a cell. The film only relaxes about the defect, and isn't melted or annealed with it, so an impurity that was there during growth may be bonded otherwise. Our plane-wave PAW DFT code relaxed each charge at fixed volume and spin, first in r²SCAN (500 eV) from distorted starts and from the neighbouring charges' structures, and then in HSE06 (450 eV) from the best of those, at Γ. Spin–orbit coupling and zero-point motion are left out. Charged cells have Kumagai and Oba's correction, and vertical levels that of Gake et al., both in our own code, with the film's dielectric constants from perturbation theory in r²SCAN, at Γ in one to three of its cells.", "known_error": "In our tests, mostly on vacancies, H and main-group guests in oxides and nitrides, a site's thermodynamic level in HSE06 moved by 0.05 eV in VASP at the same structures (root mean square), by 0.2 in a cell four times as large, and by 0.2 with 60% more starts, which moved a mean of six sites by 0.1. Most hardly moved, and a few by 1 eV or more. Those starts moved HSE06's vertical levels by 0.4 eV, and formation energies in both HSE06 and r²SCAN by 0.2, apart from two sites in Si₃N₄. Where we compared them, HSE06's gaps of such cells lay from about 1.5 eV under measured ones (SiO₂ and AlN) to about 1 over (Nb₂O₅), so whether a level near an edge is in a real film's gap isn't settled.", "check_against_measurements": "We found no measured level of an identified defect in an amorphous nitride. In HSE06, eleven vertical levels in amorphous oxides were 0.9 eV from measured absorption, photoemission and detrapping energies (root mean square), which misses our bar of 0.6, though an absorption also has the attraction that these leave out. The error in a change was 1.2 eV, against 2.1 for predicting none. HSE06's thermodynamic levels in two silicate glasses failed against redox potentials in melts: under 80% of pairs were in order, and changes were worse than predicting none. A melt compensates each charge and these cells don't, and the errors follow the defect's charge, by about 1 eV for each unit.", "definitions": "A level is the Fermi level at which two relaxed charges are equal in energy, whatever barrier lies between them. A vertical level keeps the atoms of its first charge, and has no attraction between electron and hole. Each method's edges are its own highest filled and lowest empty levels of the same cell with nothing added. They can be tail states, and they and the film's own traps can lie on the miscoordinated atoms that a fast quench leaves. U is the level at which a charge gains an electron less that at which it loses one. It is given only at sites where every carrier is on or beside the defect, so its mean needn't be the difference of the mean levels. A carrier counts as spread if under about half of it lies in a sphere of 15 atoms' volume. So small a cell can't hold a shallow, hydrogen-like state. A state with no unpaired electron is spin-restricted. Each method has its own state of each charge, which is the lowest that it found, except that one with a spread carrier has to be 0.7 eV lower to count, and one with a carrier trapped elsewhere 0.5 eV. Charges that weren't tried can be lower, as the film itself can trap further carriers. A bond is any contact within 0.45 Å of the covalent radii's sum that no third atom bridges at over 80°. Formation energies have the Fermi level at the method's own valence edge, and exchange atoms with N₂ molecules and O₂ molecules. They leave out what the glass itself gained, where undoing the defect shows a gain. An atom's spin or share is that in its Voronoi cell.", "charges_tried": ["+1", "0", "−1"], "site": "4 of 6", "place_angstrom": [1.83, -0.13, 8.32], "bonds_of_the_O_that_was_there_in_r2scan": "Si at 1.68, Si at 1.72, Hf at 2.25 Å", "the_host_cells_atoms_by_number_of_bonds_in_r2scan": {"Hf": {"5": 7, "6": 10, "7": 2, "9": 1}, "N": {"3": 12, "4": 8}, "O": {"2": 21, "3": 29}, "Si": {"4": 19, "5": 1}}, "structure_before_relaxing_made_from_the_r2scan_host": {"lattice_angstrom": [[10.876, -0.064, -0.208], [-0.064, 11.077, -0.252], [-0.207, -0.256, 11.695]], "positions_angstrom": {"Hf1": [4.78, 10.76, 4.33], "Hf2": [4.6, 4.97, 7.13], "Hf3": [8.33, 6.34, 6.22], "Hf4": [5.16, 3.08, 9.85], "Hf5": [0.09, 10.51, 6.63], "Hf6": [8.18, 7.62, 2.85], "Hf7": [7.34, 10.61, 2.22], "Hf8": [6.65, -0.38, 10.93], "Hf9": [1.3, 1.28, 0.93], "Hf10": [2.22, 3.99, 10.44], "Hf11": [4.92, 8.63, 1.07], "Hf12": [3.78, 6.69, 9.64], "Hf13": [10.32, 2.46, 8.62], "Hf14": [0.69, 7.73, 10.58], "Hf15": [10.52, 0.1, 3.29], "Hf16": [7.01, 2.77, 0.82], "Hf17": [1.5, 6.82, 6.31], "Hf18": [8.03, 11.08, 7.68], "Hf19": [4.77, 5.28, 1.6], "Hf20": [4.99, 7.99, 6.64], "N21": [1.23, 8.74, 6.93], "N22": [5.94, 4.15, 11.49], "N23": [5.22, 6.91, -0.14], "N24": [10.38, 5.94, 6.03], "N25": [1.42, 2.44, 9.31], "N26": [2.34, 0.2, 10.92], "N27": [2.92, 3.88, 3.04], "N28": [2.6, 6.42, 4.58], "N29": [2.5, 8.68, 9.62], "N30": [9.64, 3.83, 10.02], "N31": [3.97, 4.68, 9.17], "N32": [8.99, 10.16, 6.06], "N33": [3.35, 6.75, 7.4], "N34": [7.63, 6.15, 10.36], "N35": [4.21, 8.77, 4.86], "N36": [0.73, 7.76, 0.91], "N37": [2.93, 9.2, 0.6], "N38": [7.1, 5.98, 1.68], "N39": [9.95, 5.52, 0.33], "N40": [0.99, 3.45, 0.55], "O41": [4.41, 1.54, 3.95], "O42": [8.0, 5.79, 4.16], "O43": [3.06, 1.56, 1.74], "O44": [8.05, 7.36, 7.91], "O45": [10.43, 0.84, 11.08], "O46": [8.97, 2.98, 0.71], "O47": [1.92, 6.05, 10.22], "O48": [5.91, 6.26, 6.28], "O49": [10.16, 6.56, 9.58], "O50": [6.83, 10.48, 4.31], "O51": [2.95, 5.06, 0.72], "O52": [0.26, 1.72, 2.59], "O53": [3.73, 4.13, 5.65], "O54": [3.91, 1.2, 8.81], "O55": [4.19, 7.27, 2.45], "O56": [6.6, 0.81, 1.16], "O57": [8.64, 1.17, 3.49], "O58": [5.48, 5.11, 3.51], "O59": [5.2, 10.19, 2.43], "O60": [0.64, 0.15, 5.17], "O61": [4.99, 0.52, 6.43], "O62": [2.11, 8.69, 3.16], "O63": [3.95, 9.69, 7.68], "O64": [9.67, 3.47, 4.57], "O65": [7.55, 3.47, 2.97], "O66": [4.72, 9.78, 11.01], "O67": [9.97, 7.06, 2.67], "O68": [0.77, 10.41, 1.72], "O69": [10.16, 0.51, 8.09], "O70": [6.14, -0.03, 8.81], "O71": [5.58, 7.3, 8.75], "O72": [7.81, 8.03, 4.84], "O73": [7.32, 2.53, 5.41], "O74": [7.0, 8.71, 1.55], "O75": [5.14, 3.16, 1.84], "O76": [10.6, 3.35, 6.96], "O77": [6.58, 9.43, 6.66], "O78": [10.43, 9.32, 10.37], "O79": [1.26, 4.31, 5.27], "O80": [3.6, 2.69, 10.92], "O81": [8.03, 4.54, 6.93], "O82": [9.02, 9.62, 2.91], "O83": [6.49, 1.7, 10.66], "O84": [7.12, 8.82, 10.09], "O85": [5.87, 3.34, 7.69], "O86": [8.47, -0.17, 9.84], "O87": [0.91, 5.44, 2.44], "O88": [8.6, 10.68, 0.28], "O89": [8.11, 2.01, 7.83], "Si90": [10.18, 3.81, 0.02], "Si91": [-0.07, 6.49, 1.67], "Si92": [9.51, 10.56, 10.77], "Si93": [2.67, 4.69, 4.55], "Si94": [1.86, 4.35, 1.74], "Si95": [8.36, 2.63, 4.15], "Si96": [4.78, 0.11, 7.95], "Si97": [7.03, 5.05, 3.13], "Si98": [7.62, 9.53, 5.4], "Si99": [3.04, 9.82, 10.88], "Si100": [2.33, 9.36, 8.07], "Si101": [9.25, 5.5, 10.38], "Si102": [1.62, 9.0, 1.64], "Si103": [3.32, 7.76, 3.81], "Si104": [7.16, 7.45, 9.27], "Si105": [10.62, 4.28, 5.64], "Si106": [7.31, 3.11, 6.94], "Si107": [6.72, 6.01, -0.08], "Si108": [2.34, 1.04, 9.47], "Si109": [3.94, 2.45, 2.72], "N110": [1.83, -0.13, 8.32]}}, "gap_in_hse06_ev": 4.31, "gap_in_r2scan_ev": 3.32, "levels": [{"charges": "+1/0", "above_valence_edge_in_hse06_ev": 1.44, "below_conduction_edge_in_hse06_ev": 2.87, "above_valence_edge_in_r2scan_ev": 0.56, "notes_on_hse06": ["Here the spin changes on the atoms beside the N, and hardly on the N itself."]}, {"charges": "0/−1", "above_valence_edge_in_hse06_ev": 1.21, "below_conduction_edge_in_hse06_ev": 3.1, "above_valence_edge_in_r2scan_ev": 0.63, "notes_on_hse06": ["Here the spin changes on the atoms beside the N, and hardly on the N itself."]}, {"charges": "+1/−1", "above_valence_edge_in_hse06_ev": 1.32, "below_conduction_edge_in_hse06_ev": 2.99, "above_valence_edge_in_r2scan_ev": 0.6}], "vertical_levels": [{"from_charge": "0", "to_charge": "−1", "above_valence_edge_in_hse06_ev": 2.46, "below_conduction_edge_in_hse06_ev": 1.85}, {"from_charge": "−1", "to_charge": "0", "above_valence_edge_in_hse06_ev": 0.13, "below_conduction_edge_in_hse06_ev": 4.18}], "u_by_charge_in_hse06_ev": {"0": -0.23}, "states_in_hse06": [{"charge": "+1", "unpaired_electrons": 0, "carriers": "on or beside the defect", "lowest_of_the_charges_tried_at_fermi_levels": "below 1.32 eV", "formation_energy_in_hse06_ev": 3.16, "formation_energy_in_r2scan_ev": 3.92, "correction_included_in_hse06_ev": 0.04, "bonds_of_the_added_N": "N at 1.54, Si at 1.69, Hf at 2.22 Å", "new_bonds_between_anions": ["N21–N110 at 1.54 Å"], "other_minima": [{"uncorrected_energy_over_this_in_hse06_ev": 0.11, "unpaired_electrons": 0}, {"uncorrected_energy_over_this_in_hse06_ev": 0.8, "unpaired_electrons": 2, "carriers": "some trapped elsewhere in the film"}], "unpaired_electrons_tried_in_either_method": [0, 2], "starts": {"HSE06": 3, "r²SCAN": 15}, "largest_force_ev_per_angstrom": 0.042, "relaxed_positions_of_atoms_that_moved_over_0.15_angstrom": {"Hf2": [4.57, 5.1, 7.23], "Hf4": [5.29, 3.16, 9.83], "Hf12": [3.89, 6.67, 9.91], "Hf17": [1.3, 6.82, 6.2], "Hf20": [5.11, 8.07, 6.49], "N21": [0.96, 8.72, 5.92], "N29": [2.66, 8.54, 9.75], "N33": [3.31, 7.03, 7.45], "O51": [3.08, 4.9, 0.68], "O53": [3.67, 4.2, 5.8], "O54": [3.67, 1.01, 8.63], "O60": [0.62, 0.37, 5.2], "O71": [5.58, 7.07, 8.77], "O80": [3.62, 2.48, 10.69], "O87": [1.05, 5.54, 2.34], "Si100": [2.72, 8.55, 8.06], "Si108": [2.65, 1.37, 9.87], "N110": [1.22, -2.3, 7.7]}}, {"charge": "0", "unpaired_electrons": 1, "carriers": "on or beside the defect", "formation_energy_in_hse06_ev": 4.6, "formation_energy_in_r2scan_ev": 4.49, "bonds_of_the_added_N": "Si at 1.68, Si at 1.68, Hf at 2.14 Å", "atoms_with_most_spin": [{"atom": "N26", "spin": 0.8, "from_the_added_atom_angstrom": 2.7, "bonds": "Si at 1.74, Si at 1.77, Hf at 2.45 Å"}], "unpaired_electrons_tried_in_either_method": [1], "starts": {"HSE06": 1, "r²SCAN": 13}, "largest_force_ev_per_angstrom": 0.011, "relaxed_positions_of_atoms_that_moved_over_0.15_angstrom": {"Si108": [2.35, 1.12, 9.33]}}, {"charge": "−1", "unpaired_electrons": 0, "lowest_of_the_charges_tried_at_fermi_levels": "above 1.32 eV", "formation_energy_in_hse06_ev": 5.8, "formation_energy_in_r2scan_ev": 5.12, "correction_included_in_hse06_ev": 0.15, "bonds_of_the_added_N": "Si at 1.68, Si at 1.70, Hf at 2.11 Å", "unpaired_electrons_tried_in_either_method": [0], "starts": {"HSE06": 1, "r²SCAN": 7}, "largest_force_ev_per_angstrom": 0.043}]}